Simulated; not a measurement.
{"material": "β-Al₁.₂₅Ga₀.₇₅O₃/β-In₀.₂₅Ga₁.₇₅O₃ on β-Ga₂O₃(010)", "family": "junctions of β-Ga₂O₃'s alloys", "design": {"substrate": "beta-Ga2O3", "face": "010", "first": "beta-Al1.25Ga0.75O3", "second": "beta-In0.25Ga1.75O3"}, "junction": "β-Al₁.₂₅Ga₀.₇₅O₃/β-In₀.₂₅Ga₁.₇₅O₃ on β-Ga₂O₃(010)", "structure": "β-gallia", "substrate": "β-Ga₂O₃", "face": "(010)", "method": {"program": "dft", "version": "0.2.0 for most permittivities and relaxations of superlattices", "settings": "PAW at 520 eV. Each layer is relaxed in r²SCAN as a strained bulk crystal. Its band edges are those of a dielectric-dependent hybrid, which is PBE0 with its share of exact exchange set once to the inverse of the layer's electronic permittivity in r²SCAN. r²SCAN adds the shifts from a finer k-mesh and from spin–orbit coupling. The potentials at the atoms of an r²SCAN superlattice line up the two layers, whose middles are held while the interfaces relax, and the barriers are the mean of its two interfaces'."}, "check_against_measurements": {"summary": "The barrier for electrons was compared with 10 measured junctions of β-(Al,Ga)₂O₃ on β-Ga₂O₃ (Bhuiyan et al., 2020, 2021 and 2023; Wakabayashi et al., 2018), each a valence offset from photoemission plus measured gaps, with up to 52% Al, which was rounded to eighths. Its mean error was 0.07 eV in a value and 0.12 eV in a change between two junctions, but nine of the ten come from one laboratory and are uncertain by 0.15 to 0.2 eV, and four are on (100), which isn't offered here since its calculated value depends by up to 0.2 eV on where the alloy's cell is cut. The barrier for holes, on which the type of alignment rests, failed its check, and the face's effect, alloys with In or more Al, other substrates and the gaps are unchecked.", "properties": {"barrier for electrons": {"bar": "met", "least_change_taken_as_resolved": "0.2 eV"}}, "failed": {"barrier for holes": "an error in a change of 0.133 eV, against a bar of 0.06 and 0.125 for predicting no change"}}, "warnings": "An alloy is one small ordered cell, the interfaces are undoped, and the atoms don't vibrate. Whether a layer could be grown, or would relax its strain, separate or take another structure, is untested.", "definitions": "The barrier for electrons is the second layer's conduction edge less the first's, and that for holes is the first's valence edge less the second's. Of the four methods, the last is the result, and the only one that the check against measurements speaks of. The substrate only sets the lattice in the plane. Strain is positive under tension, against a lattice that in an alloy is interpolated linearly between calculated ones.", "barriers_from_the_first_layer_into_the_second_eV": {"r²SCAN": {"electrons": -1.367, "holes": 0.319}, "HSE06": {"electrons": -1.319, "holes": 0.27}, "dielectric-dependent hybrid": {"electrons": -1.49, "holes": -0.032}, "that hybrid with spin–orbit coupling": {"electrons": -1.489, "holes": -0.032}}, "calculated_alignment": "between straddling and staggered, as one barrier is under 0.1 eV", "layers": [{"material": "β-Al₁.₂₅Ga₀.₇₅O₃", "is_an_ordered_model_of_an_alloy": true, "strains_along_the_cell_vectors_in_the_plane_percent": [2.09, 2.33], "principal_strains_in_the_plane_percent": [2.06, 2.43], "strain_along_the_growth_percent": -1.56, "mean_bonds_A": {"Al–O": 1.946, "Al–O in tetrahedra": 1.797, "Ga–O in tetrahedra": 1.852}, "electronic_permittivity_r2scan": 3.28, "share_of_exact_exchange": 0.305, "orbitals_of_the_edges_r2scan": {"valence": {"O 2p": 0.98, "Al 3p": 0.006, "Ga 4p": 0.006}, "conduction": {"O 2s": 0.295, "O 2p": 0.07, "Al 3s": 0.232, "Al 3p": 0.006, "Ga 4s": 0.376, "Ga 4p": 0.022}}, "gap_eV": {"r²SCAN": 3.914, "HSE06": 5.047, "dielectric-dependent hybrid": 6.367, "that hybrid with spin–orbit coupling": 6.367}, "structure_before_relaxing_A": {"symbols": ["O", "O", "O", "O", "O", "O", "O", "O", "O", "O", "O", "O", "Al", "Al", "Al", "Al", "Al", "Ga", "Ga", "Ga"], "cell": [[5.809, 0.0, 0.0], [-2.925066, 11.899769, 0.0], [0.0, 0.0, 2.918885]], "positions": [[0.156354, 1.963462, 0.0], [2.764431, 2.05866, 0.0], [0.04208, 5.902285, 0.0], [2.841854, 5.997484, 0.0], [0.119503, 9.841109, 0.0], [2.72758, 9.936307, 0.0], [4.304387, 0.047599, 1.459442], [1.582036, 3.891225, 1.459442], [4.190113, 3.986423, 1.459442], [-1.306179, 7.913346, 1.459442], [1.301898, 8.008545, 1.459442], [-1.420453, 11.85217, 1.459442], [2.990452, 4.045922, 0.0], [-0.106518, 7.853848, 0.0], [1.356015, 1.903963, 1.459442], [1.527919, 9.995806, 1.459442], [4.354899, 1.070979, 0.0], [-1.470965, 10.82879, 0.0], [-0.008432, 4.878905, 1.459442], [2.892366, 7.020864, 1.459442]]}, "structure_after_relaxing_A": {"symbols": ["O", "O", "O", "O", "O", "O", "O", "O", "O", "O", "O", "O", "Al", "Al", "Al", "Al", "Al", "Ga", "Ga", "Ga"], "cell": [[5.809, 0.0, 0.0], [-2.925066, 11.899769, 0.0], [0.0, 0.0, 2.911936]], "positions": [[0.163925, 1.878439, 0.0], [2.797499, 2.056325, 0.0], [0.053176, 5.965688, 0.0], [2.836162, 5.921722, 0.0], [0.130848, 9.830662, 0.0], [2.664833, 9.999186, 0.0], [4.303023, 0.070143, 1.455968], [1.584389, 3.829642, 1.455968], [4.149592, 4.006646, 1.455968], [-1.25969, 7.895209, 1.455968], [1.298085, 8.052184, 1.455968], [-1.403967, 11.906521, 1.455968], [2.960225, 4.025649, 0.0], [-0.058758, 7.851049, 0.0], [1.377301, 1.873881, 1.455968], [1.480697, 10.052212, 1.455968], [4.361417, 1.082642, 0.0], [-1.487827, 10.809181, 0.0], [-0.015688, 4.853231, 1.455968], [2.904098, 7.037479, 1.455968]]}}, {"material": "β-In₀.₂₅Ga₁.₇₅O₃", "is_an_ordered_model_of_an_alloy": true, "strains_along_the_cell_vectors_in_the_plane_percent": [-0.89, -1.46], "principal_strains_in_the_plane_percent": [-1.8, -0.75], "strain_along_the_growth_percent": 0.91, "mean_bonds_A": {"In–O": 2.131, "Ga–O": 2.003, "Ga–O in tetrahedra": 1.841}, "electronic_permittivity_r2scan": 3.8, "share_of_exact_exchange": 0.263, "orbitals_of_the_edges_r2scan": {"valence": {"O 2p": 0.984, "Ga 3d": 0.012}, "conduction": {"O 2s": 0.313, "O 2p": 0.016, "In 5s": 0.104, "Ga 4s": 0.558, "Ga 4p": 0.008}}, "gap_eV": {"r²SCAN": 2.866, "HSE06": 3.999, "dielectric-dependent hybrid": 4.845, "that hybrid with spin–orbit coupling": 4.846}, "structure_before_relaxing_A": {"symbols": ["O", "O", "O", "O", "O", "O", "O", "O", "O", "O", "O", "O", "In", "Ga", "Ga", "Ga", "Ga", "Ga", "Ga", "Ga"], "cell": [[5.809, 0.0, 0.0], [-2.925066, 11.899769, 0.0], [0.0, 0.0, 3.109887]], "positions": [[0.156354, 1.963462, 0.0], [2.764431, 2.05866, 0.0], [0.04208, 5.902285, 0.0], [2.841854, 5.997484, 0.0], [0.119503, 9.841109, 0.0], [2.72758, 9.936307, 0.0], [4.304387, 0.047599, 1.554943], [1.582036, 3.891225, 1.554943], [4.190113, 3.986423, 1.554943], [-1.306179, 7.913346, 1.554943], [1.301898, 8.008545, 1.554943], [-1.420453, 11.85217, 1.554943], [2.990452, 4.045922, 0.0], [-0.106518, 7.853848, 0.0], [1.356015, 1.903963, 1.554943], [1.527919, 9.995806, 1.554943], [4.354899, 1.070979, 0.0], [-1.470965, 10.82879, 0.0], [-0.008432, 4.878905, 1.554943], [2.892366, 7.020864, 1.554943]]}, "structure_after_relaxing_A": {"symbols": ["O", "O", "O", "O", "O", "O", "O", "O", "O", "O", "O", "O", "In", "Ga", "Ga", "Ga", "Ga", "Ga", "Ga", "Ga"], "cell": [[5.809, 0.0, 0.0], [-2.925066, 11.899769, 0.0], [0.0, 0.0, 3.114015]], "positions": [[0.124388, 1.845906, 0.0], [2.699925, 1.914198, 0.0], [0.081473, 5.960516, -0.0], [2.884806, 6.1848, -0.0], [0.124481, 9.860143, -0.0], [2.716073, 9.915965, 0.0], [4.298058, 0.012219, 1.557008], [1.491757, 3.828511, 1.557008], [4.354042, 3.953221, 1.557008], [-1.255547, 7.968567, 1.557008], [1.29488, 8.059449, 1.557008], [-1.4658, 11.780909, 1.557008], [2.986466, 4.070566, -0.0], [-0.081876, 7.893461, -0.0], [1.287049, 1.800405, 1.557008], [1.520232, 10.016515, 1.557008], [4.311477, 0.996902, 0.0], [-1.484358, 10.798468, 0.0], [0.034155, 4.96661, 1.557008], [2.917659, 7.170362, 1.557008]]}}], "superlattice": {"thicknesses_A": {"β-Al₁.₂₅Ga₀.₇₅O₃": 10.2, "β-In₀.₂₅Ga₁.₇₅O₃": 10.9}, "atoms_held": [2, 5, 9, 12, 16, 19, 22, 25, 29, 32, 36, 39, 44, 47, 50, 53, 58, 61, 64, 67, 71, 74, 78, 81, 85, 88, 93, 96, 100, 103, 107, 110, 113, 116, 121, 124, 127, 130, 135, 138], "structure_before_relaxing_A": {"symbols": ["O", "O", "O", "O", "O", "O", "O", "O", "O", "O", "O", "O", "O", "O", "O", "O", "O", "O", "O", "O", "O", "O", "O", "O", "O", "O", "O", "O", "O", "O", "O", "O", "O", "O", "O", "O", "O", "O", "O", "O", "O", "O", "Al", "Al", "Al", "Al", "Al", "Al", "Al", "Al", "Al", "Al", "Al", "Al", "Al", "Al", "Al", "Al", "Al", "Al", "Ga", "Ga", "Ga", "Ga", "Ga", "Ga", "Ga", "Ga", "Ga", "Ga", "O", "O", "O", "O", "O", "O", "O", "O", "O", "O", "O", "O", "O", "O", "O", "O", "O", "O", "O", "O", "O", "O", "O", "O", "O", "O", "O", "O", "O", "O", "O", "O", "O", "O", "O", "O", "O", "O", "O", "O", "O", "O", "In", "In", "In", "Ga", "Ga", "Ga", "Ga", "Ga", "Ga", "Ga", "Ga", "Ga", "Ga", "Ga", "Ga", "Ga", "Ga", "Ga", "Ga", "Ga", "Ga", "Ga", "Ga", "Ga", "Ga", "Ga", "Ga", "Ga"], "cell": [[5.809, 0.0, 0.0], [-2.925066, 11.899769, 0.0], [0.0, 0.0, 21.090828]], "positions": [[0.163925, 1.878439, 0.0], [0.163925, 1.878439, 2.911936], [0.163925, 1.878439, 5.823872], [0.163925, 1.878439, 8.735808], [2.797499, 2.056325, 2.911936], [2.797499, 2.056325, 5.823872], [2.797499, 2.056325, 8.735808], [0.053176, 5.965688, 0.0], [0.053176, 5.965688, 2.911936], [0.053176, 5.965688, 5.823872], [0.053176, 5.965688, 8.735808], [2.836162, 5.921722, 2.911936], [2.836162, 5.921722, 5.823872], [2.836162, 5.921722, 8.735808], [0.130848, 9.830662, 0.0], [0.130848, 9.830662, 2.911936], [0.130848, 9.830662, 5.823872], [0.130848, 9.830662, 8.735808], [2.664833, 9.999186, 2.911936], [2.664833, 9.999186, 5.823872], [2.664833, 9.999186, 8.735808], [4.303023, 0.070143, 1.455968], [4.303023, 0.070143, 4.367904], [4.303023, 0.070143, 7.27984], [1.584389, 3.829642, 1.455968], [1.584389, 3.829642, 4.367904], [1.584389, 3.829642, 7.27984], [1.584389, 3.829642, 10.191776], [4.149592, 4.006646, 1.455968], [4.149592, 4.006646, 4.367904], [4.149592, 4.006646, 7.27984], [-1.25969, 7.895209, 1.455968], [-1.25969, 7.895209, 4.367904], [-1.25969, 7.895209, 7.27984], [-1.25969, 7.895209, 10.191776], [1.298085, 8.052184, 1.455968], [1.298085, 8.052184, 4.367904], [1.298085, 8.052184, 7.27984], [1.521099, 0.006752, 1.455968], [1.521099, 0.006752, 4.367904], [1.521099, 0.006752, 7.27984], [1.521099, 0.006752, 10.191776], [2.960225, 4.025649, 0.0], [2.960225, 4.025649, 2.911936], [2.960225, 4.025649, 5.823872], [2.960225, 4.025649, 8.735808], [-0.058758, 7.851049, 2.911936], [-0.058758, 7.851049, 5.823872], [-0.058758, 7.851049, 8.735808], [1.377301, 1.873881, 1.455968], [1.377301, 1.873881, 4.367904], [1.377301, 1.873881, 7.27984], [1.480697, 10.052212, 1.455968], [1.480697, 10.052212, 4.367904], [1.480697, 10.052212, 7.27984], [1.480697, 10.052212, 10.191776], [4.361417, 1.082642, 0.0], [4.361417, 1.082642, 2.911936], [4.361417, 1.082642, 5.823872], [4.361417, 1.082642, 8.735808], [-1.487827, 10.809181, 2.911936], [-1.487827, 10.809181, 5.823872], [-1.487827, 10.809181, 8.735808], [-0.015688, 4.853231, 1.455968], [-0.015688, 4.853231, 4.367904], [-0.015688, 4.853231, 7.27984], [2.904098, 7.037479, 1.455968], [2.904098, 7.037479, 4.367904], [2.904098, 7.037479, 7.27984], [2.904098, 7.037479, 10.191776], [0.124388, 1.845906, 11.748783], [0.124388, 1.845906, 14.862798], [0.124388, 1.845906, 17.976813], [2.699925, 1.914198, 11.748783], [2.699925, 1.914198, 14.862798], [2.699925, 1.914198, 17.976813], [2.699925, 1.914198, -0.0], [0.081473, 5.960516, 11.748783], [0.081473, 5.960516, 14.862798], [0.081473, 5.960516, 17.976813], [2.884806, 6.1848, 11.748783], [2.884806, 6.1848, 14.862798], [2.884806, 6.1848, 17.976813], [2.884806, 6.1848, -0.0], [0.124481, 9.860143, 11.748783], [0.124481, 9.860143, 14.862798], [0.124481, 9.860143, 17.976813], [2.716073, 9.915965, 11.748783], [2.716073, 9.915965, 14.862798], [2.716073, 9.915965, 17.976813], [2.716073, 9.915965, -0.0], [4.298058, 0.012219, 10.191776], [4.298058, 0.012219, 13.305791], [4.298058, 0.012219, 16.419806], [4.298058, 0.012219, 19.533821], [1.491757, 3.828511, 13.305791], [1.491757, 3.828511, 16.419806], [1.491757, 3.828511, 19.533821], [4.354042, 3.953221, 10.191776], [4.354042, 3.953221, 13.305791], [4.354042, 3.953221, 16.419806], [4.354042, 3.953221, 19.533821], [-1.255547, 7.968567, 13.305791], [-1.255547, 7.968567, 16.419806], [-1.255547, 7.968567, 19.533821], [1.29488, 8.059449, 10.191776], [1.29488, 8.059449, 13.305791], [1.29488, 8.059449, 16.419806], [1.29488, 8.059449, 19.533821], [-1.4658, 11.780909, 13.305791], [-1.4658, 11.780909, 16.419806], [-1.4658, 11.780909, 19.533821], [2.986466, 4.070566, 11.748783], [2.986466, 4.070566, 14.862798], [2.986466, 4.070566, 17.976813], [-0.081876, 7.893461, 11.748783], [-0.081876, 7.893461, 14.862798], [-0.081876, 7.893461, 17.976813], [-0.081876, 7.893461, -0.0], [1.287049, 1.800405, 10.191776], [1.287049, 1.800405, 13.305791], [1.287049, 1.800405, 16.419806], [1.287049, 1.800405, 19.533821], [1.520232, 10.016515, 13.305791], [1.520232, 10.016515, 16.419806], [1.520232, 10.016515, 19.533821], [4.311477, 0.996902, 11.748783], [4.311477, 0.996902, 14.862798], [4.311477, 0.996902, 17.976813], [-1.484358, 10.798468, 11.748783], [-1.484358, 10.798468, 14.862798], [-1.484358, 10.798468, 17.976813], [-1.484358, 10.798468, -0.0], [0.034155, 4.96661, 10.191776], [0.034155, 4.96661, 13.305791], [0.034155, 4.96661, 16.419806], [0.034155, 4.96661, 19.533821], [2.917659, 7.170362, 13.305791], [2.917659, 7.170362, 16.419806], [2.917659, 7.170362, 19.533821]]}, "structure_after_relaxing_A": {"symbols": ["O", "O", "O", "O", "O", "O", "O", "O", "O", "O", "O", "O", "O", "O", "O", "O", "O", "O", "O", "O", "O", "O", "O", "O", "O", "O", "O", "O", "O", "O", "O", "O", "O", "O", "O", "O", "O", "O", "O", "O", "O", "O", "Al", "Al", "Al", "Al", "Al", "Al", "Al", "Al", "Al", "Al", "Al", "Al", "Al", "Al", "Al", "Al", "Al", "Al", "Ga", "Ga", "Ga", "Ga", "Ga", "Ga", "Ga", "Ga", "Ga", "Ga", "O", "O", "O", "O", "O", "O", "O", "O", "O", "O", "O", "O", "O", "O", "O", "O", "O", "O", "O", "O", "O", "O", "O", "O", "O", "O", "O", "O", "O", "O", "O", "O", "O", "O", "O", "O", "O", "O", "O", "O", "O", "O", "In", "In", "In", "Ga", "Ga", "Ga", "Ga", "Ga", "Ga", "Ga", "Ga", "Ga", "Ga", "Ga", "Ga", "Ga", "Ga", "Ga", "Ga", "Ga", "Ga", "Ga", "Ga", "Ga", "Ga", "Ga", "Ga", "Ga"], "cell": [[5.809, 0.0, 0.0], [-2.925066, 11.899769, 0.0], [0.0, 0.0, 21.090828]], "positions": [[0.144649, 1.843834, 0.002687], [0.169467, 1.86869, 2.899881], [0.163925, 1.878439, 5.823872], [0.132376, 1.840335, 8.694363], [2.80082, 2.053126, 2.902582], [2.797499, 2.056325, 5.823872], [2.812834, 2.048172, 8.703949], [0.065195, 5.93852, -0.047854], [0.051261, 5.955885, 2.896904], [0.053176, 5.965688, 5.823872], [0.074283, 6.005666, 8.74014], [2.824577, 5.917941, 2.903286], [2.836162, 5.921722, 5.823872], [2.846219, 5.943611, 8.783862], [0.128683, 9.858934, 0.001116], [0.128893, 9.832178, 2.908135], [0.130848, 9.830662, 5.823872], [0.129024, 9.824818, 8.735887], [2.664382, 10.017619, 2.909808], [2.664833, 9.999186, 5.823872], [2.657643, 9.977402, 8.748002], [4.302467, 0.063089, 1.435729], [4.303023, 0.070143, 4.367904], [4.295388, 0.053553, 7.270152], [1.583112, 3.827761, 1.440318], [1.584389, 3.829642, 4.367904], [1.586399, 3.834877, 7.272691], [1.552989, 3.850454, 10.096203], [4.136924, 4.025649, 1.458788], [4.149592, 4.006646, 4.367904], [4.152483, 4.030335, 7.253979], [-1.295398, 7.889332, 1.48868], [-1.25969, 7.895209, 4.367904], [-1.261448, 7.895373, 7.279102], [-1.259009, 7.927997, 10.179965], [1.314003, 8.058558, 1.481048], [1.298085, 8.052184, 4.367904], [1.30106, 8.052034, 7.27678], [1.526212, 0.001348, 1.416758], [1.521099, 0.006752, 4.367904], [1.519031, -0.012565, 7.301074], [1.488306, -0.080463, 10.265637], [2.964145, 4.01854, 0.003548], [2.958528, 4.025994, 2.916165], [2.960225, 4.025649, 5.823872], [2.968238, 4.026364, 8.69184], [-0.059597, 7.848416, 2.915295], [-0.058758, 7.851049, 5.823872], [-0.052809, 7.875036, 8.72932], [1.385088, 1.865053, 1.441162], [1.377301, 1.873881, 4.367904], [1.380699, 1.857194, 7.275298], [1.486752, 10.049086, 1.449511], [1.480697, 10.052212, 4.367904], [1.481402, 10.046562, 7.28069], [1.481121, 10.027599, 10.222629], [4.345058, 1.070649, -0.027978], [4.365223, 1.071803, 2.900104], [4.361417, 1.082642, 5.823872], [4.340314, 1.050843, 8.733231], [-1.484502, 10.818471, 2.893579], [-1.487827, 10.809181, 5.823872], [-1.496265, 10.780521, 8.761684], [-0.019874, 4.847215, 1.432068], [-0.015688, 4.853231, 4.367904], [-0.010698, 4.868695, 7.292144], [2.88559, 7.011018, 1.425737], [2.904098, 7.037479, 4.367904], [2.905495, 7.030735, 7.293159], [2.904943, 7.110195, 10.220704], [0.11104, 1.889801, 11.757254], [0.124388, 1.845906, 14.862798], [0.121588, 1.889162, 17.98823], [2.708704, 1.925945, 11.768868], [2.699925, 1.914198, 14.862798], [2.706446, 1.918756, 17.970579], [2.811602, 2.052747, -0.003601], [0.057705, 5.92457, 11.751563], [0.081473, 5.960516, 14.862798], [0.046305, 5.911032, 18.0045], [2.869731, 6.173354, 11.794598], [2.884806, 6.1848, 14.862798], [2.861646, 6.149989, 17.942021], [2.845609, 5.943191, -0.086941], [0.132906, 9.860128, 11.69599], [0.124481, 9.860143, 14.862798], [0.122987, 9.852011, 17.996561], [2.675145, 9.952326, 11.704275], [2.716073, 9.915965, 14.862798], [2.704426, 9.950357, 17.981864], [2.693383, 9.966821, 0.001264], [4.294655, 0.011526, 10.176676], [4.293831, 0.007958, 13.305937], [4.298058, 0.012219, 16.419806], [4.303295, 0.075431, 19.588036], [1.503684, 3.829324, 13.293558], [1.491757, 3.828511, 16.419806], [1.554679, 3.838571, 19.660589], [4.256279, 3.983041, 10.04013], [4.349548, 3.949207, 13.295076], [4.354042, 3.953221, 16.419806], [4.235364, 3.975525, 19.717916], [-1.25517, 7.989178, 13.297632], [-1.255547, 7.968567, 16.419806], [-1.299095, 7.938451, 19.525874], [1.304452, 8.080906, 10.188413], [1.292208, 8.065495, 13.29853], [1.29488, 8.059449, 16.419806], [1.303411, 8.041651, 19.527376], [-1.473001, 11.78042, 13.31233], [-1.4658, 11.780909, 16.419806], [-1.441078, 11.812539, 19.498988], [3.005705, 4.072061, 11.710613], [2.986466, 4.070566, 14.862798], [3.004248, 4.052334, 18.020394], [-0.082866, 7.872901, 11.734484], [-0.081876, 7.893461, 14.862798], [-0.087959, 7.867846, 17.993773], [-0.091119, 7.861456, -0.034031], [1.317351, 1.833676, 10.222405], [1.291598, 1.810652, 13.307647], [1.287049, 1.800405, 16.419806], [1.313579, 1.833376, 19.545016], [1.522078, 10.015122, 13.295576], [1.520232, 10.016515, 16.419806], [1.518923, 10.037082, 19.536343], [4.317529, 0.984144, 11.743635], [4.311477, 0.996902, 14.862798], [4.323689, 0.993449, 17.988516], [-1.494025, 10.781123, 11.772515], [-1.484358, 10.798468, 14.862798], [-1.479213, 10.798161, 17.967963], [-1.486051, 10.814622, -0.05627], [0.013315, 4.910456, 10.202916], [0.03841, 4.950187, 13.315777], [0.034155, 4.96661, 16.419806], [0.004448, 4.882082, 19.553232], [2.920396, 7.178127, 13.322068], [2.917659, 7.170362, 16.419806], [2.894793, 7.064426, 19.531329]]}}, "run_times": ["r²SCAN relaxation of a strained layer in the DFT code, 2 runs (20 atoms): 55 s each on 16 vCPUs (AMD EPYC).", "r²SCAN bands and permittivity of a strained layer in the DFT code, 2 runs (20 atoms): 262 to 321 s each on 16 vCPUs (AMD EPYC).", "r²SCAN, HSE06, dielectric-dependent hybrid and spin–orbit levels of a strained layer in the DFT code, 2 runs (20 atoms): 74 to 89 s each on 16 vCPUs (AMD EPYC).", "r²SCAN relaxation of the superlattice (140 atoms): 393 s on 16 vCPUs (AMD EPYC)."]}